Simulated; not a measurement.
{"material": "amorphous La₀.₅Y₀.₅O₁.₀₉N₀.₂₇ on 4H-SiC", "family": "amorphous insulators on GaN and silicon carbide", "design": {"channel": "4H-SiC", "host": "La", "guest": "Y", "share": 0.5, "nitrogen": 0.2}, "what": "one periodic stack of amorphous La₀.₅Y₀.₅O₁.₀₉N₀.₂₇ and 4H-SiC(0001), with two interfaces", "formula": "La19Y19C120H24N12O51Si120", "method": "Quenched from the melt with the learned potential PET-MAD, and partly relaxed in r²SCAN with the channel's inner planes held. The barriers use this stack's line-up, HSE06 edges for the channel, and dielectric-dependent PBE0 edges for the vibrating glass. The channel is two mirrored halves, whose backs are capped with hydrogen and face each other across a gap.", "check_against_measurements": {"summary": "Barriers for holes were compared with 18 photoemission values from three groups, mostly of simple oxides on GaN. A change of insulator within one group's values was 0.63 eV off, against 1.03 eV for predicting no change, but among the metal oxides alone it was hardly better than predicting no change. Barriers for electrons failed the same check (1.6 eV off, no better than no change), and oxynitrides, the interface's own dipole and the other properties are unchecked.", "properties": {"barrier for holes": {"bar": "missed, with an error in a change of 0.63 eV, where 0.5 was allowed and predicting no change gives 1.03", "least_change_taken_as_resolved": "0.65 eV"}}, "failed": {"barrier for electrons": "an error in a change of 1.63 eV, against a bar of 0.50 and 1.60 for predicting no change"}}, "known_limit": "Against 12 measured cases on GaN and SiC, ten of this method's conduction edges were within about 0.8 eV, as often high as low. MgO's was about 3 eV too low, and that of an oxide of Al and Ti 1.5 eV too high. So a change in the barrier for electrons between insulators was no better than predicting none.", "caveats": ["By our own rule, a cell is partly crystallised if its cations' strongest Bragg peak is over half a perfect crystal's. Glassy ones have 0.15 to 0.4 of it, and some lie between.", "The hybrid's gaps of these glasses can miss those of real films by about 2 eV either way. Silica's is 9.9 eV against a measured 8.9 (Afanas'ev and Stesmans, 2000), and MgO's barriers on GaN are 2.3 eV for holes and 0.1 for electrons, against a measured 1.2 and 2.8 (Supardan and colleagues, 2019)."], "quench_ps": 13.8, "partly_crystallised": false, "strongest_bragg_peak_of_the_cations": 0.242, "barriers_ev": {"electrons": 0.451, "holes": -0.026}, "r2scan_gap_at_one_k_point_ev": 0.965, "largest_force_left_ev_angstrom": 0.074, "structure_from_learned_potential": {"lattice_angstrom": [[9.228, 5.328, 0.0], [-9.228, 5.328, 0.0], [0.0, 0.0, 47.316]], "sites_fractional": [["Si", 0.0007, 0.4985, 0.574], ["Si", 0.1635, 0.831, 0.5802], ["Si", 0.9951, 0.9987, 0.5813], ["Si", 0.1631, 0.33, 0.5805], ["Si", 0.3324, 0.6647, 0.581], ["Si", 0.3323, 0.1652, 0.5816], ["Si", 0.5025, 0.5012, 0.58], ["Si", 0.6616, 0.8326, 0.5785], ["Si", 0.5003, 0.0041, 0.5789], ["Si", 0.6696, 0.3356, 0.5811], ["Si", 0.8311, 0.6686, 0.5789], ["Si", 0.8273, 0.1664, 0.5779], ["C", 0.1686, 0.6678, 0.5658], ["C", 0.3297, 0.9988, 0.5667], ["C", 0.1646, 0.1643, 0.5675], ["C", 0.3316, 0.4979, 0.5671], ["C", 0.4954, 0.833, 0.5659], ["C", 0.5002, 0.3322, 0.5673], ["C", 0.6655, 0.6672, 0.5653], ["C", 0.8312, 0.9994, 0.566], ["C", 0.6644, 0.1698, 0.565], ["C", 0.8329, 0.5013, 0.5657], ["C", 0.9991, 0.8348, 0.5665], ["C", 0.9997, 0.3312, 0.565], ["Si", 0.1677, 0.6674, 0.5257], ["Si", 0.3324, 0.0, 0.5266], ["Si", 0.1665, 0.166, 0.5269], ["Si", 0.3331, 0.4996, 0.5267], ["Si", 0.4989, 0.8331, 0.5262], ["Si", 0.4998, 0.3325, 0.5268], ["Si", 0.6664, 0.6667, 0.5259], ["Si", 0.8332, 0.9996, 0.5262], ["Si", 0.6657, 0.1673, 0.5258], ["Si", 0.8327, 0.4999, 0.5256], ["Si", 0.0, 0.8343, 0.5264], ["Si", 0.0004, 0.3329, 0.5253], ["C", 0.1667, 0.5, 0.5128], ["C", 0.3333, 0.8333, 0.5128], ["C", 0.1667, 1.0, 0.5128], ["C", 0.3333, 0.3333, 0.5128], ["C", 0.5, 0.6667, 0.5128], ["C", 0.5, 0.1667, 0.5128], ["C", 0.6667, 0.5, 0.5128], ["C", 0.8333, 0.8333, 0.5128], ["C", 0.6667, 1.0, 0.5128], ["C", 0.8333, 0.3333, 0.5128], ["C", 0.0, 0.6667, 0.5128], ["C", 0.0, 0.1667, 0.5128], ["Si", 0.1667, 0.5, 0.4727], ["Si", 0.3333, 0.8333, 0.4727], ["Si", 0.1667, 1.0, 0.4727], ["Si", 0.3333, 0.3333, 0.4727], ["Si", 0.5, 0.6667, 0.4727], ["Si", 0.5, 0.1667, 0.4727], ["Si", 0.6667, 0.5, 0.4727], ["Si", 0.8333, 0.8333, 0.4727], ["Si", 0.6667, 1.0, 0.4727], ["Si", 0.8333, 0.3333, 0.4727], ["Si", 0.0, 0.6667, 0.4727], ["Si", 0.0, 0.1667, 0.4727], ["C", 0.1667, 0.6667, 0.4594], ["C", 0.3333, 0.0, 0.4594], ["C", 0.1667, 0.1667, 0.4594], ["C", 0.3333, 0.5, 0.4594], ["C", 0.5, 0.8333, 0.4594], ["C", 0.5, 0.3333, 0.4594], ["C", 0.6667, 0.6667, 0.4594], ["C", 0.8333, 0.0, 0.4594], ["C", 0.6667, 0.1667, 0.4594], ["C", 0.8333, 0.5, 0.4594], ["C", 0.0, 0.8333, 0.4594], ["C", 0.0, 0.3333, 0.4594], ["Si", 0.1667, 0.6667, 0.4195], ["Si", 0.3333, 0.0, 0.4195], ["Si", 0.1667, 0.1667, 0.4195], ["Si", 0.3333, 0.5, 0.4195], ["Si", 0.5, 0.8333, 0.4195], ["Si", 0.5, 0.3333, 0.4195], ["Si", 0.6667, 0.6667, 0.4195], ["Si", 0.8333, 0.0, 0.4195], ["Si", 0.6667, 0.1667, 0.4195], ["Si", 0.8333, 0.5, 0.4195], ["Si", 0.0, 0.8333, 0.4195], ["Si", 0.0, 0.3333, 0.4195], ["C", 1.0, 0.5, 0.4063], ["C", 0.1667, 0.8333, 0.4063], ["C", 0.0, 0.0, 0.4063], ["C", 0.1667, 0.3333, 0.4063], ["C", 0.3333, 0.6667, 0.4063], ["C", 0.3333, 0.1667, 0.4063], ["C", 0.5, 0.5, 0.4063], ["C", 0.6667, 0.8333, 0.4063], ["C", 0.5, 1.0, 0.4063], ["C", 0.6667, 0.3333, 0.4063], ["C", 0.8333, 0.6667, 0.4063], ["C", 0.8333, 0.1667, 0.4063], ["Si", 1.0, 0.5, 0.3663], ["Si", 0.1667, 0.8333, 0.3663], ["Si", 0.0, 0.0, 0.3663], ["Si", 0.1667, 0.3333, 0.3663], ["Si", 0.3333, 0.6667, 0.3663], ["Si", 0.3333, 0.1667, 0.3663], ["Si", 0.5, 0.5, 0.3663], ["Si", 0.6667, 0.8333, 0.3663], ["Si", 0.5, 1.0, 0.3663], ["Si", 0.6667, 0.3333, 0.3663], ["Si", 0.8333, 0.6667, 0.3663], ["Si", 0.8333, 0.1667, 0.3663], ["C", 0.1667, 0.6667, 0.353], ["C", 0.3333, 0.0, 0.353], ["C", 0.1667, 0.1667, 0.353], ["C", 0.3333, 0.5, 0.353], ["C", 0.5, 0.8333, 0.353], ["C", 0.5, 0.3333, 0.353], ["C", 0.6667, 0.6667, 0.353], ["C", 0.8333, 0.0, 0.353], ["C", 0.6667, 0.1667, 0.353], ["C", 0.8333, 0.5, 0.353], ["C", 0.0, 0.8333, 0.353], ["C", 0.0, 0.3333, 0.353], ["H", 0.1667, 0.6667, 0.3304], ["H", 0.3333, 0.0, 0.3304], ["H", 0.1667, 0.1667, 0.3304], ["H", 0.3333, 0.5, 0.3304], ["H", 0.5, 0.8333, 0.3304], ["H", 0.5, 0.3333, 0.3304], ["H", 0.6667, 0.6667, 0.3304], ["H", 0.8333, 0.0, 0.3304], ["H", 0.6667, 0.1667, 0.3304], ["H", 0.8333, 0.5, 0.3304], ["H", 0.0, 0.8333, 0.3304], ["H", 0.0, 0.3333, 0.3304], ["Si", 0.0013, 0.505, 1.0], ["Si", 0.1737, 0.8422, 0.0007], ["Si", 0.9982, 0.9999, 0.007], ["Si", 0.1654, 0.3394, 0.9956], ["Si", 0.335, 0.6717, 0.004], ["Si", 0.3339, 0.1661, 0.9981], ["Si", 0.5021, 0.4977, 0.0004], ["Si", 0.6611, 0.823, 0.9994], ["Si", 0.5055, 0.9984, 0.9967], ["Si", 0.6652, 0.3308, 0.9977], ["Si", 0.8359, 0.6672, 0.9992], ["Si", 0.8361, 0.1686, 0.9985], ["C", 0.1671, 0.6713, 0.014], ["C", 0.34, 0.0048, 0.013], ["C", 0.1665, 0.17, 0.0114], ["C", 0.3336, 0.5001, 0.0126], ["C", 0.5034, 0.8352, 0.0141], ["C", 0.4988, 0.3306, 0.0129], ["C", 0.6686, 0.6638, 0.0137], ["C", 0.829, 0.9963, 0.013], ["C", 0.6687, 0.1671, 0.0121], ["C", 0.832, 0.4996, 0.0127], ["C", 0.0015, 0.834, 0.0139], ["C", 0.0025, 0.337, 0.0126], ["Si", 0.167, 0.6675, 0.0537], ["Si", 0.3359, 0.0017, 0.0526], ["Si", 0.1673, 0.1683, 0.053], ["Si", 0.3329, 0.4999, 0.053], ["Si", 0.5006, 0.8341, 0.0535], ["Si", 0.5002, 0.3323, 0.0527], ["Si", 0.6669, 0.6658, 0.0532], ["Si", 0.8316, 0.9992, 0.0536], ["Si", 0.6668, 0.1672, 0.0521], ["Si", 0.8322, 0.4989, 0.0527], ["Si", 1.0, 0.8327, 0.054], ["Si", 0.0005, 0.3342, 0.0524], ["C", 0.1667, 0.5, 0.0664], ["C", 0.3333, 0.8333, 0.0664], ["C", 0.1667, 1.0, 0.0664], ["C", 0.3333, 0.3333, 0.0664], ["C", 0.5, 0.6667, 0.0664], ["C", 0.5, 0.1667, 0.0664], ["C", 0.6667, 0.5, 0.0664], ["C", 0.8333, 0.8333, 0.0664], ["C", 0.6667, 1.0, 0.0664], ["C", 0.8333, 0.3333, 0.0664], ["C", 0.0, 0.6667, 0.0664], ["C", 0.0, 0.1667, 0.0664], ["Si", 0.1667, 0.5, 0.1064], ["Si", 0.3333, 0.8333, 0.1064], ["Si", 0.1667, 1.0, 0.1064], ["Si", 0.3333, 0.3333, 0.1064], ["Si", 0.5, 0.6667, 0.1064], ["Si", 0.5, 0.1667, 0.1064], ["Si", 0.6667, 0.5, 0.1064], ["Si", 0.8333, 0.8333, 0.1064], ["Si", 0.6667, 1.0, 0.1064], ["Si", 0.8333, 0.3333, 0.1064], ["Si", 0.0, 0.6667, 0.1064], ["Si", 0.0, 0.1667, 0.1064], ["C", 0.1667, 0.6667, 0.1198], ["C", 0.3333, 0.0, 0.1198], ["C", 0.1667, 0.1667, 0.1198], ["C", 0.3333, 0.5, 0.1198], ["C", 0.5, 0.8333, 0.1198], ["C", 0.5, 0.3333, 0.1198], ["C", 0.6667, 0.6667, 0.1198], ["C", 0.8333, 0.0, 0.1198], ["C", 0.6667, 0.1667, 0.1198], ["C", 0.8333, 0.5, 0.1198], ["C", 0.0, 0.8333, 0.1198], ["C", 0.0, 0.3333, 0.1198], ["Si", 0.1667, 0.6667, 0.1597], ["Si", 0.3333, 0.0, 0.1597], ["Si", 0.1667, 0.1667, 0.1597], ["Si", 0.3333, 0.5, 0.1597], ["Si", 0.5, 0.8333, 0.1597], ["Si", 0.5, 0.3333, 0.1597], ["Si", 0.6667, 0.6667, 0.1597], ["Si", 0.8333, 0.0, 0.1597], ["Si", 0.6667, 0.1667, 0.1597], ["Si", 0.8333, 0.5, 0.1597], ["Si", 0.0, 0.8333, 0.1597], ["Si", 0.0, 0.3333, 0.1597], ["C", 1.0, 0.5, 0.1728], ["C", 0.1667, 0.8333, 0.1728], ["C", 0.0, 0.0, 0.1728], ["C", 0.1667, 0.3333, 0.1728], ["C", 0.3333, 0.6667, 0.1728], ["C", 0.3333, 0.1667, 0.1728], ["C", 0.5, 0.5, 0.1728], ["C", 0.6667, 0.8333, 0.1728], ["C", 0.5, 1.0, 0.1728], ["C", 0.6667, 0.3333, 0.1728], ["C", 0.8333, 0.6667, 0.1728], ["C", 0.8333, 0.1667, 0.1728], ["Si", 1.0, 0.5, 0.2129], ["Si", 0.1667, 0.8333, 0.2129], ["Si", 0.0, 0.0, 0.2129], ["Si", 0.1667, 0.3333, 0.2129], ["Si", 0.3333, 0.6667, 0.2129], ["Si", 0.3333, 0.1667, 0.2129], ["Si", 0.5, 0.5, 0.2129], ["Si", 0.6667, 0.8333, 0.2129], ["Si", 0.5, 1.0, 0.2129], ["Si", 0.6667, 0.3333, 0.2129], ["Si", 0.8333, 0.6667, 0.2129], ["Si", 0.8333, 0.1667, 0.2129], ["C", 0.1667, 0.6667, 0.2262], ["C", 0.3333, 0.0, 0.2262], ["C", 0.1667, 0.1667, 0.2262], ["C", 0.3333, 0.5, 0.2262], ["C", 0.5, 0.8333, 0.2262], ["C", 0.5, 0.3333, 0.2262], ["C", 0.6667, 0.6667, 0.2262], ["C", 0.8333, 0.0, 0.2262], ["C", 0.6667, 0.1667, 0.2262], ["C", 0.8333, 0.5, 0.2262], ["C", 0.0, 0.8333, 0.2262], ["C", 0.0, 0.3333, 0.2262], ["H", 0.1667, 0.6667, 0.2488], ["H", 0.3333, 0.0, 0.2488], ["H", 0.1667, 0.1667, 0.2488], ["H", 0.3333, 0.5, 0.2488], ["H", 0.5, 0.8333, 0.2488], ["H", 0.5, 0.3333, 0.2488], ["H", 0.6667, 0.6667, 0.2488], ["H", 0.8333, 0.0, 0.2488], ["H", 0.6667, 0.1667, 0.2488], ["H", 0.8333, 0.5, 0.2488], ["H", 0.0, 0.8333, 0.2488], ["H", 0.0, 0.3333, 0.2488], ["Y", 0.9777, 0.3553, 0.9367], ["Y", 0.4279, 0.0118, 0.7085], ["O", 0.5948, 0.0639, 0.9008], ["Y", 0.7072, 0.7499, 0.8396], ["O", 0.7131, 0.9927, 0.66], ["La", 0.0086, 0.1798, 0.8578], ["La", 0.7088, 0.984, 0.9339], ["O", 0.2188, 0.7659, 0.857], ["O", 0.6524, 0.3302, 0.9633], ["O", 0.4426, 0.328, 0.6713], ["N", 0.334, 0.7718, 0.7858], ["O", 0.9479, 0.1367, 0.7998], ["O", 0.5127, 0.5081, 0.6141], ["Y", 0.5246, 0.1945, 0.6452], ["O", 0.3298, 0.3969, 0.7875], ["N", 0.9448, 0.7209, 0.6691], ["Y", 0.4806, 0.3245, 0.8112], ["N", 0.8555, 0.502, 0.7281], ["La", 0.0648, 0.7281, 0.9305], ["O", 0.1493, 0.8106, 0.6147], ["La", 0.1066, 0.1103, 0.9322], ["O", 0.7795, 0.8682, 0.7334], ["O", 0.8775, 0.4667, 0.9061], ["Y", 0.4897, 0.8512, 0.6426], ["O", 0.012, 0.5272, 0.9661], ["La", 0.003, 0.8982, 0.7185], ["O", 0.6562, 0.1037, 0.785], ["O", 0.4898, 0.6708, 0.6726], ["O", 0.9522, 0.1761, 0.9072], ["O", 0.2142, 0.1889, 0.8875], ["La", 0.1602, 0.9685, 0.6516], ["Y", 0.3994, 0.4107, 0.879], ["O", 0.5303, 0.8871, 0.7203], ["O", 0.2914, 0.9378, 0.9072], ["O", 0.1241, 0.1208, 0.7508], ["O", 0.9939, 0.3844, 0.6632], ["N", 0.8519, 0.1627, 0.9634], ["O", 0.5078, 0.019, 0.613], ["La", 0.0669, 0.5258, 0.8701], ["La", 0.7442, 0.6173, 0.7628], ["O", 0.7194, 0.7847, 0.7955], ["La", 0.3436, 0.2582, 0.7281], ["O", 0.5513, 0.5159, 0.7266], ["La", 0.6719, 0.5207, 0.9327], ["Y", 0.4571, 0.1138, 0.9341], ["O", 0.3218, 0.1625, 0.9637], ["O", 0.2217, 0.4365, 0.8568], ["Y", 0.8037, 0.3006, 0.8104], ["Y", 0.1006, 0.3095, 0.7679], ["O", 0.148, 0.3192, 0.615], ["La", 0.3468, 0.5959, 0.8142], ["La", 0.7795, 0.7969, 0.648], ["N", 0.5165, 0.9871, 0.9615], ["Y", 0.7649, 0.9909, 0.7724], ["N", 0.6886, 0.4067, 0.7854], ["La", 0.972, 0.5748, 0.6361], ["La", 0.065, 0.9881, 0.796], ["La", 0.4107, 0.819, 0.886], ["Y", 0.7574, 0.0234, 0.7047], ["La", 0.3493, 0.4517, 0.6469], ["O", 0.3822, 0.9646, 0.6632], ["O", 0.6448, 0.7985, 0.9657], ["O", 0.5012, 0.4976, 0.9662], ["O", 0.5327, 0.7848, 0.8485], ["N", 0.1745, 0.3552, 0.9596], ["O", 0.8318, 0.666, 0.6132], ["O", 0.9635, 0.0219, 0.6783], ["N", 0.282, 0.0771, 0.8181], ["O", 0.5375, 0.508, 0.8411], ["Y", 0.3572, 0.5691, 0.9456], ["O", 0.4367, 0.125, 0.7517], ["O", 0.6488, 0.8271, 0.6125], ["Y", 0.6921, 0.2662, 0.7467], ["O", 0.8489, 0.6765, 0.9651], ["O", 0.688, 0.3492, 0.6156], ["O", 0.9995, 0.8871, 0.9103], ["O", 0.0588, 0.4594, 0.7958], ["Y", 0.9898, 0.4055, 0.7089], ["Y", 0.4228, 0.0024, 0.794], ["N", 0.8862, 0.3057, 0.8534], ["O", 0.8249, 0.1798, 0.6112], ["O", 0.597, 0.2338, 0.8362], ["O", 0.2339, 0.0375, 0.7024], ["N", 0.621, 0.2238, 0.6979], ["O", 0.1735, 0.8579, 0.9672], ["O", 0.3335, 0.1599, 0.6165], ["O", 0.536, 0.3229, 0.9023], ["O", 0.4947, 0.5864, 0.9094], ["La", 0.1754, 0.9642, 0.8665], ["O", 0.0056, 0.7934, 0.7647], ["Y", 0.6886, 0.2684, 0.878], ["Y", 0.9473, 0.1736, 0.6436], ["Y", 0.4462, 0.6528, 0.7188], ["N", 0.2075, 0.501, 0.731], ["O", 0.3279, 0.6608, 0.6156], ["O", 0.9453, 0.9203, 0.8443], ["La", 0.6959, 0.4769, 0.6922], ["La", 0.115, 0.6426, 0.7639], ["N", 0.8737, 0.2047, 0.7379], ["O", 0.985, 0.9953, 0.6165], ["O", 0.2141, 0.6055, 0.9144]]}, "structure_after_r2scan": {"lattice_angstrom": [[9.228, 5.328, 0.0], [-9.228, 5.328, 0.0], [0.0, 0.0, 47.316]], "sites_fractional": [["Si", 0.0001, 0.4979, 0.5704], ["Si", 0.1648, 0.8349, 0.5805], ["Si", 0.9968, 0.0002, 0.581], ["Si", 0.1655, 0.3305, 0.58], ["Si", 0.3339, 0.6651, 0.5813], ["Si", 0.3338, 0.1649, 0.5809], ["Si", 0.5016, 0.5, 0.5809], ["Si", 0.6634, 0.8329, 0.5787], ["Si", 0.5014, 0.0037, 0.579], ["Si", 0.6683, 0.3339, 0.5809], ["Si", 0.8326, 0.6697, 0.5787], ["Si", 0.8275, 0.1666, 0.5782], ["C", 0.1678, 0.6678, 0.5667], ["C", 0.3315, 0.9986, 0.5664], ["C", 0.166, 0.1649, 0.5671], ["C", 0.3326, 0.4988, 0.5672], ["C", 0.4967, 0.8328, 0.5662], ["C", 0.5008, 0.3331, 0.5672], ["C", 0.6654, 0.6663, 0.5658], ["C", 0.832, 0.0005, 0.5662], ["C", 0.6652, 0.1694, 0.565], ["C", 0.8329, 0.5008, 0.5659], ["C", 0.9999, 0.8357, 0.5664], ["C", 0.0001, 0.3311, 0.565], ["Si", 0.168, 0.6678, 0.5255], ["Si", 0.3326, 0.0, 0.5265], ["Si", 0.1669, 0.166, 0.5268], ["Si", 0.3339, 0.4998, 0.5269], ["Si", 0.4993, 0.8329, 0.5264], ["Si", 0.4997, 0.3325, 0.527], ["Si", 0.6662, 0.6667, 0.5262], ["Si", 0.833, 0.9996, 0.5264], ["Si", 0.6655, 0.1668, 0.5259], ["Si", 0.8321, 0.4997, 0.5252], ["Si", 0.0002, 0.835, 0.5265], ["Si", 0.0003, 0.3322, 0.5249], ["C", 0.1667, 0.5, 0.5128], ["C", 0.3333, 0.8333, 0.5128], ["C", 0.1667, 1.0, 0.5128], ["C", 0.3333, 0.3333, 0.5128], ["C", 0.5, 0.6667, 0.5128], ["C", 0.5, 0.1667, 0.5128], ["C", 0.6667, 0.5, 0.5128], ["C", 0.8333, 0.8333, 0.5128], ["C", 0.6667, 1.0, 0.5128], ["C", 0.8333, 0.3333, 0.5128], ["C", 0.0, 0.6667, 0.5128], ["C", 0.0, 0.1667, 0.5128], ["Si", 0.1667, 0.5, 0.4727], ["Si", 0.3333, 0.8333, 0.4727], ["Si", 0.1667, 1.0, 0.4727], ["Si", 0.3333, 0.3333, 0.4727], ["Si", 0.5, 0.6667, 0.4727], ["Si", 0.5, 0.1667, 0.4727], ["Si", 0.6667, 0.5, 0.4727], ["Si", 0.8333, 0.8333, 0.4727], ["Si", 0.6667, 1.0, 0.4727], ["Si", 0.8333, 0.3333, 0.4727], ["Si", 0.0, 0.6667, 0.4727], ["Si", 0.0, 0.1667, 0.4727], ["C", 0.1667, 0.6667, 0.4594], ["C", 0.3333, 0.0, 0.4594], ["C", 0.1667, 0.1667, 0.4594], ["C", 0.3333, 0.5, 0.4594], ["C", 0.5, 0.8333, 0.4594], ["C", 0.5, 0.3333, 0.4594], ["C", 0.6667, 0.6667, 0.4594], ["C", 0.8333, 0.0, 0.4594], ["C", 0.6667, 0.1667, 0.4594], ["C", 0.8333, 0.5, 0.4594], ["C", 0.0, 0.8333, 0.4594], ["C", 0.0, 0.3333, 0.4594], ["Si", 0.1667, 0.6667, 0.4195], ["Si", 0.3333, 0.0, 0.4195], ["Si", 0.1667, 0.1667, 0.4195], ["Si", 0.3333, 0.5, 0.4195], ["Si", 0.5, 0.8333, 0.4195], ["Si", 0.5, 0.3333, 0.4195], ["Si", 0.6667, 0.6667, 0.4195], ["Si", 0.8333, 0.0, 0.4195], ["Si", 0.6667, 0.1667, 0.4195], ["Si", 0.8333, 0.5, 0.4195], ["Si", 0.0, 0.8333, 0.4195], ["Si", 0.0, 0.3333, 0.4195], ["C", 1.0, 0.5, 0.4063], ["C", 0.1667, 0.8333, 0.4063], ["C", 0.0, 0.0, 0.4063], ["C", 0.1667, 0.3333, 0.4063], ["C", 0.3333, 0.6667, 0.4063], ["C", 0.3333, 0.1667, 0.4063], ["C", 0.5, 0.5, 0.4063], ["C", 0.6667, 0.8333, 0.4063], ["C", 0.5, 1.0, 0.4063], ["C", 0.6667, 0.3333, 0.4063], ["C", 0.8333, 0.6667, 0.4063], ["C", 0.8333, 0.1667, 0.4063], ["Si", 1.0, 0.5, 0.3663], ["Si", 0.1667, 0.8333, 0.3663], ["Si", 0.0, 0.0, 0.3663], ["Si", 0.1667, 0.3333, 0.3663], ["Si", 0.3333, 0.6667, 0.3663], ["Si", 0.3333, 0.1667, 0.3663], ["Si", 0.5, 0.5, 0.3663], ["Si", 0.6667, 0.8333, 0.3663], ["Si", 0.5, 1.0, 0.3663], ["Si", 0.6667, 0.3333, 0.3663], ["Si", 0.8333, 0.6667, 0.3663], ["Si", 0.8333, 0.1667, 0.3663], ["C", 0.1667, 0.6667, 0.353], ["C", 0.3333, 0.0, 0.353], ["C", 0.1667, 0.1667, 0.353], ["C", 0.3333, 0.5, 0.353], ["C", 0.5, 0.8333, 0.353], ["C", 0.5, 0.3333, 0.353], ["C", 0.6667, 0.6667, 0.353], ["C", 0.8333, 0.0, 0.353], ["C", 0.6667, 0.1667, 0.353], ["C", 0.8333, 0.5, 0.353], ["C", 0.0, 0.8333, 0.353], ["C", 0.0, 0.3333, 0.353], ["H", 0.1667, 0.6667, 0.3304], ["H", 0.3333, 0.0, 0.3304], ["H", 0.1667, 0.1667, 0.3304], ["H", 0.3333, 0.5, 0.3304], ["H", 0.5, 0.8333, 0.3304], ["H", 0.5, 0.3333, 0.3304], ["H", 0.6667, 0.6667, 0.3304], ["H", 0.8333, 0.0, 0.3304], ["H", 0.6667, 0.1667, 0.3304], ["H", 0.8333, 0.5, 0.3304], ["H", 0.0, 0.8333, 0.3304], ["H", 0.0, 0.3333, 0.3304], ["Si", 0.9988, 0.5018, 0.9995], ["Si", 0.1724, 0.8425, 0.0003], ["Si", 0.9977, 0.9988, 0.0073], ["Si", 0.1659, 0.3388, 0.9952], ["Si", 0.3335, 0.6696, 0.0087], ["Si", 0.3343, 0.1651, 0.9978], ["Si", 0.5053, 0.4966, 0.0002], ["Si", 0.6583, 0.8198, 0.9993], ["Si", 0.5043, 0.998, 0.9967], ["Si", 0.665, 0.3291, 0.9979], ["Si", 0.8352, 0.6662, 0.9989], ["Si", 0.8367, 0.168, 0.9981], ["C", 0.1657, 0.6699, 0.0135], ["C", 0.339, 0.0033, 0.0129], ["C", 0.1665, 0.1693, 0.0111], ["C", 0.335, 0.5003, 0.0122], ["C", 0.5018, 0.8339, 0.0141], ["C", 0.4986, 0.3292, 0.013], ["C", 0.6688, 0.6634, 0.0137], ["C", 0.8274, 0.9942, 0.0125], ["C", 0.6688, 0.1657, 0.0121], ["C", 0.8317, 0.4986, 0.0126], ["C", 0.0008, 0.833, 0.0138], ["C", 0.0027, 0.336, 0.0124], ["Si", 0.1661, 0.6673, 0.0539], ["Si", 0.3358, 0.0018, 0.0524], ["Si", 0.1668, 0.1677, 0.0529], ["Si", 0.3332, 0.4995, 0.0534], ["Si", 0.5009, 0.8344, 0.0539], ["Si", 0.5006, 0.3319, 0.0526], ["Si", 0.6674, 0.6656, 0.053], ["Si", 0.8314, 0.9985, 0.0533], ["Si", 0.6669, 0.1673, 0.0519], ["Si", 0.8316, 0.4983, 0.0524], ["Si", 0.9998, 0.8328, 0.0539], ["Si", 0.9999, 0.3337, 0.0522], ["C", 0.1667, 0.5, 0.0664], ["C", 0.3333, 0.8333, 0.0664], ["C", 0.1667, 1.0, 0.0664], ["C", 0.3333, 0.3333, 0.0664], ["C", 0.5, 0.6667, 0.0664], ["C", 0.5, 0.1667, 0.0664], ["C", 0.6667, 0.5, 0.0664], ["C", 0.8333, 0.8333, 0.0664], ["C", 0.6667, 1.0, 0.0664], ["C", 0.8333, 0.3333, 0.0664], ["C", 0.0, 0.6667, 0.0664], ["C", 0.0, 0.1667, 0.0664], ["Si", 0.1667, 0.5, 0.1064], ["Si", 0.3333, 0.8333, 0.1064], ["Si", 0.1667, 1.0, 0.1064], ["Si", 0.3333, 0.3333, 0.1064], ["Si", 0.5, 0.6667, 0.1064], ["Si", 0.5, 0.1667, 0.1064], ["Si", 0.6667, 0.5, 0.1064], ["Si", 0.8333, 0.8333, 0.1064], ["Si", 0.6667, 1.0, 0.1064], ["Si", 0.8333, 0.3333, 0.1064], ["Si", 0.0, 0.6667, 0.1064], ["Si", 0.0, 0.1667, 0.1064], ["C", 0.1667, 0.6667, 0.1198], ["C", 0.3333, 0.0, 0.1198], ["C", 0.1667, 0.1667, 0.1198], ["C", 0.3333, 0.5, 0.1198], ["C", 0.5, 0.8333, 0.1198], ["C", 0.5, 0.3333, 0.1198], ["C", 0.6667, 0.6667, 0.1198], ["C", 0.8333, 0.0, 0.1198], ["C", 0.6667, 0.1667, 0.1198], ["C", 0.8333, 0.5, 0.1198], ["C", 0.0, 0.8333, 0.1198], ["C", 0.0, 0.3333, 0.1198], ["Si", 0.1667, 0.6667, 0.1597], ["Si", 0.3333, 0.0, 0.1597], ["Si", 0.1667, 0.1667, 0.1597], ["Si", 0.3333, 0.5, 0.1597], ["Si", 0.5, 0.8333, 0.1597], ["Si", 0.5, 0.3333, 0.1597], ["Si", 0.6667, 0.6667, 0.1597], ["Si", 0.8333, 0.0, 0.1597], ["Si", 0.6667, 0.1667, 0.1597], ["Si", 0.8333, 0.5, 0.1597], ["Si", 0.0, 0.8333, 0.1597], ["Si", 0.0, 0.3333, 0.1597], ["C", 1.0, 0.5, 0.1728], ["C", 0.1667, 0.8333, 0.1728], ["C", 0.0, 0.0, 0.1728], ["C", 0.1667, 0.3333, 0.1728], ["C", 0.3333, 0.6667, 0.1728], ["C", 0.3333, 0.1667, 0.1728], ["C", 0.5, 0.5, 0.1728], ["C", 0.6667, 0.8333, 0.1728], ["C", 0.5, 1.0, 0.1728], ["C", 0.6667, 0.3333, 0.1728], ["C", 0.8333, 0.6667, 0.1728], ["C", 0.8333, 0.1667, 0.1728], ["Si", 1.0, 0.5, 0.2129], ["Si", 0.1667, 0.8333, 0.2129], ["Si", 0.0, 0.0, 0.2129], ["Si", 0.1667, 0.3333, 0.2129], ["Si", 0.3333, 0.6667, 0.2129], ["Si", 0.3333, 0.1667, 0.2129], ["Si", 0.5, 0.5, 0.2129], ["Si", 0.6667, 0.8333, 0.2129], ["Si", 0.5, 1.0, 0.2129], ["Si", 0.6667, 0.3333, 0.2129], ["Si", 0.8333, 0.6667, 0.2129], ["Si", 0.8333, 0.1667, 0.2129], ["C", 0.1667, 0.6667, 0.2262], ["C", 0.3333, 0.0, 0.2262], ["C", 0.1667, 0.1667, 0.2262], ["C", 0.3333, 0.5, 0.2262], ["C", 0.5, 0.8333, 0.2262], ["C", 0.5, 0.3333, 0.2262], ["C", 0.6667, 0.6667, 0.2262], ["C", 0.8333, 0.0, 0.2262], ["C", 0.6667, 0.1667, 0.2262], ["C", 0.8333, 0.5, 0.2262], ["C", 0.0, 0.8333, 0.2262], ["C", 0.0, 0.3333, 0.2262], ["H", 0.1667, 0.6667, 0.2488], ["H", 0.3333, 0.0, 0.2488], ["H", 0.1667, 0.1667, 0.2488], ["H", 0.3333, 0.5, 0.2488], ["H", 0.5, 0.8333, 0.2488], ["H", 0.5, 0.3333, 0.2488], ["H", 0.6667, 0.6667, 0.2488], ["H", 0.8333, 0.0, 0.2488], ["H", 0.6667, 0.1667, 0.2488], ["H", 0.8333, 0.5, 0.2488], ["H", 0.0, 0.8333, 0.2488], ["H", 0.0, 0.3333, 0.2488], ["Y", 0.9886, 0.3564, 0.9359], ["Y", 0.444, 0.0022, 0.709], ["O", 0.5984, 0.061, 0.9008], ["Y", 0.7121, 0.7389, 0.8403], ["O", 0.7259, 0.9998, 0.6622], ["La", 0.0105, 0.173, 0.8573], ["La", 0.711, 0.9847, 0.9344], ["O", 0.2214, 0.7598, 0.8564], ["O", 0.6532, 0.3248, 0.9634], ["O", 0.3528, 0.2642, 0.67], ["N", 0.3641, 0.7778, 0.7861], ["O", 0.929, 0.1248, 0.7951], ["O", 0.5043, 0.5029, 0.6152], ["Y", 0.5235, 0.1919, 0.6448], ["O", 0.3395, 0.3954, 0.7874], ["N", 0.9405, 0.6989, 0.6694], ["Y", 0.4813, 0.3168, 0.8102], ["N", 0.8457, 0.5153, 0.7261], ["La", 0.0702, 0.7257, 0.9293], ["O", 0.1533, 0.8198, 0.6149], ["La", 0.1121, 0.1021, 0.9301], ["O", 0.8056, 0.8657, 0.7357], ["O", 0.8845, 0.4688, 0.9055], ["Y", 0.5023, 0.8554, 0.6429], ["O", 0.0102, 0.5235, 0.9657], ["La", 0.9997, 0.8434, 0.7175], ["O", 0.6602, 0.1028, 0.7812], ["O", 0.4891, 0.6733, 0.6737], ["O", 0.9593, 0.1755, 0.9066], ["O", 0.2169, 0.1803, 0.8861], ["La", 0.1788, 0.9945, 0.6531], ["Y", 0.4021, 0.4017, 0.8783], ["O", 0.572, 0.9027, 0.7248], ["O", 0.2906, 0.9375, 0.9067], ["O", 0.1285, 0.1272, 0.7481], ["O", 0.0227, 0.3918, 0.6625], ["N", 0.8581, 0.163, 0.963], ["O", 0.5126, 0.0192, 0.613], ["La", 0.0707, 0.517, 0.8687], ["La", 0.7412, 0.6046, 0.7639], ["O", 0.6811, 0.7546, 0.7964], ["La", 0.3404, 0.2361, 0.7238], ["O", 0.5441, 0.513, 0.7258], ["La", 0.6773, 0.5095, 0.9322], ["Y", 0.458, 0.1106, 0.9333], ["O", 0.3247, 0.1609, 0.9634], ["O", 0.2268, 0.4289, 0.8564], ["Y", 0.812, 0.2861, 0.808], ["Y", 0.0914, 0.3036, 0.764], ["O", 0.1485, 0.3206, 0.6143], ["La", 0.3684, 0.5929, 0.8133], ["La", 0.7918, 0.7979, 0.647], ["N", 0.5148, 0.9826, 0.9616], ["Y", 0.7261, 0.9508, 0.7718], ["N", 0.6907, 0.3948, 0.785], ["La", 0.986, 0.5852, 0.6354], ["La", 0.067, 0.9947, 0.7923], ["La", 0.4128, 0.8165, 0.8855], ["Y", 0.8006, 0.0254, 0.7062], ["La", 0.334, 0.4542, 0.6478], ["O", 0.3977, 0.9662, 0.6637], ["O", 0.6289, 0.79, 0.9656], ["O", 0.5064, 0.4945, 0.9661], ["O", 0.5428, 0.7745, 0.8514], ["N", 0.1833, 0.3629, 0.9595], ["O", 0.8359, 0.6654, 0.6128], ["O", 0.9731, 0.0033, 0.6775], ["N", 0.2781, 0.0735, 0.817], ["O", 0.548, 0.4958, 0.8416], ["Y", 0.3742, 0.5752, 0.9451], ["O", 0.4406, 0.1127, 0.7506], ["O", 0.6552, 0.8297, 0.6129], ["Y", 0.6946, 0.2669, 0.7447], ["O", 0.8472, 0.676, 0.9649], ["O", 0.6854, 0.3477, 0.6153], ["O", 0.9952, 0.8792, 0.9094], ["O", 0.0606, 0.4522, 0.7947], ["Y", 0.0001, 0.434, 0.7069], ["Y", 0.4356, 0.0084, 0.7947], ["N", 0.8882, 0.2985, 0.8522], ["O", 0.8302, 0.1857, 0.6115], ["O", 0.5886, 0.1995, 0.8336], ["O", 0.2297, 0.9894, 0.7046], ["N", 0.5972, 0.2364, 0.6966], ["O", 0.1694, 0.8575, 0.9668], ["O", 0.3371, 0.1567, 0.6154], ["O", 0.5393, 0.3132, 0.9013], ["O", 0.4963, 0.5713, 0.9098], ["La", 0.1753, 0.9561, 0.8633], ["O", 0.0078, 0.7825, 0.7669], ["Y", 0.6859, 0.257, 0.8752], ["Y", 0.9505, 0.1736, 0.6436], ["Y", 0.4507, 0.6562, 0.7203], ["N", 0.2099, 0.5236, 0.7307], ["O", 0.3287, 0.664, 0.6159], ["O", 0.9456, 0.9144, 0.8417], ["La", 0.6901, 0.4844, 0.6915], ["La", 0.137, 0.6512, 0.767], ["N", 0.8892, 0.2302, 0.7325], ["O", 0.9873, 0.998, 0.6162], ["O", 0.2229, 0.6065, 0.9146]]}, "definitions": "The barrier for holes is the channel's valence edge less the insulator's, and that for electrons is the insulator's conduction edge less the channel's. By our own rule, the glass's valence edge passes over one filled level for every 20 anions, which in oxides usually puts it 0.2 to 0.7 eV under the highest, and with nitrogen can put it further. Its conduction edge passes over up to as many empty levels that are spread over fewer than ten atoms.", "run_times": ["r²SCAN and HSE06 on the channel's crystal (8 atoms): 8 s on 16 vCPUs (Intel Xeon).", "melt, quench and vibrations of the glass with PET-MAD, 6 runs (95 atoms): 1,228 to 1,261 s each on 4 vCPUs (AMD EPYC).", "r²SCAN relaxation of the glass in the DFT code, 6 runs (95 atoms): 163 to 711 s each on 16 vCPUs (AMD EPYC, Intel Xeon).", "levels of the glass in the DFT code, once with HSE06 and twice with dielectric-dependent PBE0, 6 runs (95 atoms): 277 to 1,342 s each on 16 vCPUs (AMD EPYC, Intel Xeon).", "melt and quench of the insulator on the channel with PET-MAD, 10 runs (269 atoms): 788 to 1,867 s each on 16 vCPUs (AMD EPYC, Intel Xeon).", "r²SCAN relaxation of the stack in the DFT code, 10 runs (365 atoms): 252 to 620 s each on 16 vCPUs (AMD EPYC, Intel Xeon)."]}